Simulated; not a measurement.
{"formula": "Cs2Na3TlI6", "space_group": "C2/m", "property": "Bader charges", "method": {"name": "r²SCAN+rVV10, with Bader's analysis of the density", "program": "our DFT code", "known_error": "In our tests on over 100 crystals, our DFT code's and VASP's mean charges of an element differed by 0.01 e in the median, and by about 0.3 e at most, in perchlorates, where our DFT code's match a calculation with all the electrons."}, "notes": ["Sites are numbered by element in the order of the structure's list, and are given only where an element's atoms differ by 0.05 e or more.", "A Bader charge is not an oxidation state: in a salt it's usually smaller, and in an alloy it also counts how the atoms share the space.", "Our own script averages the atoms' charges, and gives any maximum of the density on a bond between two like atoms of a non-metal or metalloid to those atoms.", "The values leave out spin–orbit coupling.", "The remaining notes are on the crystal's structure and ground state.", "Without spin–orbit coupling, the gap in r²SCAN+rVV10 of a halide of Tl or Pb is typically about 10% too narrow.", "With spin–orbit coupling a gap in r²SCAN+rVV10 is usually too narrow, so it needn't be nearer the real one than the gap without."], "values": {"mean_charges_e": {"Cs": 0.79, "Na": 0.87, "Tl": 0.6, "I": -0.8}, "charges_of_unlike_sites_e": {"I1": -0.83, "I2": -0.8, "I3": -0.77}, "mean_basin_volumes_Å3": {"Cs": 39.7, "Na": 10.7, "Tl": 36.1, "I": 57.3}}, "structure": {"cell": {"a": 21.598, "b": 4.773, "c": 10.011, "beta": 106.71}, "sites": [["Cs", "4i", 0.3336, 0, 0.1682], ["Na", "2a", 0, 0, 0], ["Na", "4i", 0.3334, 0, 0.6633], ["Tl", "2c", 0, 0, 0.5], ["I", "4i", 0.1541, 0, 0.1117], ["I", "4i", 0.1718, 0, 0.5525], ["I", "4i", 0.4894, 0, 0.7567]], "relaxed_in": "r²SCAN+rVV10", "starting_structure": "a calculated one from the Alexandria database"}, "ground_state": {"method": "r²SCAN+rVV10", "program": "our DFT code", "energy_above_hull_meV_per_atom": 47, "magnetic_order": "none"}, "run_times": {"this_property": ["Our DFT code, r²SCAN+rVV10 single point with Bader charges (12 atoms, 96 k-points): 24 s on 16 vCPUs (Intel Xeon)."]}}